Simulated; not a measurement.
{"formula": "FeGeF6", "space_group": "P-1", "property": "Bader charges", "method": {"name": "r²SCAN+U (U = 2.5 eV on Fe), with Bader's analysis of the density", "program": "our DFT code", "known_error": "In our tests on over 100 crystals, our DFT code's and VASP's mean charges of an element differed by 0.01 e in the median, and by about 0.3 e at most, in perchlorates, where our DFT code's match a calculation with all the electrons."}, "notes": ["A Bader charge is not an oxidation state: in a salt it's usually smaller, and in an alloy it also counts how the atoms share the space.", "Our own script averages the atoms' charges, and gives any maximum of the density on a bond between two like atoms of a non-metal or metalloid to those atoms.", "The remaining notes are on the crystal's structure and ground state.", "In our tests on five chlorides and bromides, the gap in r²SCAN with a U was up to 1.5 eV too narrow. We have tested no fluoride, whose gap may be several eV too narrow.", "r²SCAN+U can choose the wrong magnetic order, or give one to a crystal that really has none.", "With a U, an order of the d orbitals can distort a crystal far more than it really does."], "structure": {"cell": {"a": 4.933, "b": 5.004, "c": 5.334, "alpha": 63.06, "beta": 62.73, "gamma": 60.84}, "sites": [["Fe", "1a", 0, 0, 0], ["Ge", "1h", 0.5, 0.5, 0.5], ["F", "2i", 0.1412, 0.3972, 0.7351], ["F", "2i", 0.2658, 0.8509, 0.2712], ["F", "2i", 0.4033, 0.7312, 0.7262]], "relaxed_in": "r²SCAN+U (U = 2.5 eV on Fe)", "starting_structure": "a calculated one, made by putting other elements into a structure from the Materials Project or the Crystallography Open Database and relaxing it with the learned potential PET-OMat"}, "values": {"mean_charges_e": {"Fe": 1.66, "Ge": 2.82, "F": -0.75}, "mean_basin_volumes_Å3": {"Fe": 9.6, "Ge": 5.4, "F": 13.8}}, "ground_state": {"method": "r²SCAN+U", "program": "our DFT code", "energy_above_hull_meV_per_atom": 0, "magnetic_order": "antiferromagnetic"}, "notes_on_the_results": {"notes": ["The remaining notes are on the crystal's structure and ground state.", "The crystal's relaxation began in space group R-3 with 8 atoms in the primitive cell, and didn't keep that symmetry."]}, "run_times": {"this_property": ["Our DFT code, r²SCAN+U single point with Bader charges (16 atoms, 224 k-points, spin-polarised): 28 s on 16 vCPUs (AMD EPYC)."]}}